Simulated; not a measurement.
{"series": "Capture at the levels of C_O–Ga_Si in α-quartz SiO₂", "what_changes": "the charge", "about": "These values are gathered from the members' own records, and the series may have further members that aren't given here. A pair of members is compared in the methods that have both. The methods disagree on it if two put it in opposite orders, each by more than any stated margin, and it's otherwise too close to tell if one is within that margin. Signs are counted likewise. A percentage is null where the mean size is within the margin. Agreement between methods doesn't show that they're right.", "quantities": [{"quantity": "the level above the valence band, in eV", "methods_and_checks": ["DFT, in supercells of 120 to 224 sites, with the screened hybrid HSE06, r²SCAN with 1/ε∞ of exact exchange (DD-r²SCAN), the middle-range hybrid HISS and plain r²SCAN. Each has its own band edges and its own curves, along the line between the two charges' minima. A small v is a vacancy. HSE06's levels passed their lab check, missing 55 measured ones, mostly in Si, Ge and GaN, by 0.13 eV on average (10% of the gap), while HISS's and r²SCAN's failed it. HSE06's differences within a host missed by 0.14 eV, nearly their own mean size, its only three in oxides were about 0.4 eV too shallow, and no gate oxide or silicon nitride was checked."], "members": [{"member": "(-1/-2)", "note": "Its own record has further notes.", "HSE06": 5.94, "DD-r²SCAN": 8.09, "HISS": 6.93, "r²SCAN": 5.09}, {"member": "(-2/-3)", "note": "Its own record has further notes.", "HSE06": 6.38, "DD-r²SCAN": 8.27, "HISS": 7.22, "r²SCAN": 5.49}], "agreement": {"margin": 0.03, "all methods": {"on_each_member's_sign": {"disagree": 0}, "on_each_pair's_order": {"disagree": 0}}, "DD-r²SCAN against HSE06": {"on_each_member's_sign": {"disagree": 0}, "on_each_pair's_order": {"disagree": 0}, "mean_difference": 2.02, "mean_absolute_difference_as_percent_of_the_mean_size": 32.8, "mean_absolute_difference_in_changes_between_members_as_percent_of_their_mean_size": 59.1}, "HISS against HSE06": {"on_each_member's_sign": {"disagree": 0}, "on_each_pair's_order": {"disagree": 0}, "mean_difference": 0.915, "mean_absolute_difference_as_percent_of_the_mean_size": 14.9, "mean_absolute_difference_in_changes_between_members_as_percent_of_their_mean_size": 34.1}, "r²SCAN against HSE06": {"on_each_member's_sign": {"disagree": 0}, "on_each_pair's_order": {"disagree": 0}, "mean_difference": -0.87, "mean_absolute_difference_as_percent_of_the_mean_size": 14.1, "mean_absolute_difference_in_changes_between_members_as_percent_of_their_mean_size": 9.1}}}, {"quantity": "the mean of the two charges' relaxation energies, in eV", "methods_and_checks": ["DFT, in supercells of 120 to 224 sites, with the screened hybrid HSE06, r²SCAN with 1/ε∞ of exact exchange (DD-r²SCAN), the middle-range hybrid HISS and plain r²SCAN. Each has its own band edges and its own curves, along the line between the two charges' minima. A small v is a vacancy. These missed their lab check: 20 in HSE06, mostly in GaN, were too large by 0.17 eV on average (53% of their mean), as an offset and not a factor, though changes within a host were good to 28%."], "members": [{"member": "(-1/-2)", "note": "Its own record has further notes.", "HSE06": 2.42, "DD-r²SCAN": 2.58, "HISS": 2.59, "r²SCAN": 2.28}, {"member": "(-2/-3)", "note": "Its own record has further notes.", "HSE06": 1.59, "DD-r²SCAN": 1.69, "HISS": 1.66, "r²SCAN": 1.54}], "agreement": {"margin": 0.03, "all methods": {"on_each_member's_sign": {"disagree": 0}, "on_each_pair's_order": {"disagree": 0}}, "DD-r²SCAN against HSE06": {"on_each_member's_sign": {"disagree": 0}, "on_each_pair's_order": {"disagree": 0}, "mean_difference": 0.13, "mean_absolute_difference_as_percent_of_the_mean_size": 6.5, "mean_absolute_difference_in_changes_between_members_as_percent_of_their_mean_size": 7.2}, "HISS against HSE06": {"on_each_member's_sign": {"disagree": 0}, "on_each_pair's_order": {"disagree": 0}, "mean_difference": 0.12, "mean_absolute_difference_as_percent_of_the_mean_size": 6.0, "mean_absolute_difference_in_changes_between_members_as_percent_of_their_mean_size": 12.0}, "r²SCAN against HSE06": {"on_each_member's_sign": {"disagree": 0}, "on_each_pair's_order": {"disagree": 0}, "mean_difference": -0.095, "mean_absolute_difference_as_percent_of_the_mean_size": 4.7, "mean_absolute_difference_in_changes_between_members_as_percent_of_their_mean_size": 10.8}}}, {"quantity": "the classical barrier to capturing an electron, in eV, where the level is in the gap and the curves give one under 2.5", "methods_and_checks": ["DFT, in supercells of 120 to 224 sites, with the screened hybrid HSE06, r²SCAN with 1/ε∞ of exact exchange (DD-r²SCAN), the middle-range hybrid HISS and plain r²SCAN. Each has its own band edges and its own curves, along the line between the two charges' minima. A small v is a vacancy. These missed their lab check: half of 16 in HSE06 were 0.12 to 2.3 eV where the measured activation energy is under 0.09, so a high one doesn't show that the real capture is slow."], "members": [{"member": "(-1/-2)", "note": "Its own record has further notes.", "HSE06": 0.01, "HISS": 0.06, "r²SCAN": 0.0}, {"member": "(-2/-3)", "note": "Its own record has further notes.", "DD-r²SCAN": 0.0, "HISS": 0.05}]}]}